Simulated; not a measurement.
{"formula": "Y3Rh7Ge4", "space_group": "C2/m", "property": "Bader charges", "method": {"name": "r²SCAN, with Bader's analysis of the density", "program": "our DFT code", "known_error": "In our tests on over 100 crystals, our DFT code's and VASP's mean charges of an element differed by 0.01 e in the median, and by about 0.3 e at most, in perchlorates, where our DFT code's match a calculation with all the electrons."}, "notes": ["Sites are numbered by element in the order of the structure's list, and are given only where an element's atoms differ by 0.05 e or more.", "A Bader charge is not an oxidation state: in a salt it's usually smaller, and in an alloy it also counts how the atoms share the space.", "Our own script averages the atoms' charges, and gives any maximum of the density on a bond between two like atoms of a non-metal or metalloid to those atoms.", "Electrons between the atoms, as in an electride, count as an atom's unless the density has a maximum there."], "values": {"mean_charges_e": {"Y": 1.75, "Rh": -0.72, "Ge": -0.06}, "charges_of_unlike_sites_e": {"Rh1": -0.71, "Rh2": -0.69, "Rh3": -0.77, "Rh4": -0.71}, "mean_basin_volumes_Å3": {"Y": 14.1, "Rh": 18.7, "Ge": 15.5}}, "structure": {"cell": {"a": 15.293, "b": 4.043, "c": 9.299, "beta": 124.92}, "sites": [["Y", "2a", 0, 0, 0], ["Y", "4i", 0.3318, 0, 0.3367], ["Rh", "2c", 0, 0, 0.5], ["Rh", "4i", 0.1623, 0, 0.4237], ["Rh", "4i", 0.3056, 0, 0.9583], ["Rh", "4i", 0.4933, 0, 0.7217], ["Ge", "4i", 0.1124, 0, 0.8357], ["Ge", "4i", 0.3338, 0, 0.7232]], "relaxed_in": "r²SCAN", "starting_structure": "a calculated one from the Alexandria database"}, "ground_state": {"method": "r²SCAN", "program": "our DFT code", "energy_above_hull_meV_per_atom": 0, "magnetic_order": "none"}, "run_times": {"this_property": ["Our DFT code, r²SCAN single point with Bader charges (14 atoms, 384 k-points): 34 s on 16 vCPUs (AMD EPYC)."]}}